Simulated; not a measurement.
{"formula": "Cr3FePd12", "space_group": "P4/mmm", "property": "magnetic ground state among collinear orders", "method": {"name": "r²SCAN", "program": "dft", "known_error": "On metals of V to Ni other than oxides and halides in our tests, it told rightly whether a magnet has a net moment or is an antiferromagnet in 82 of 96, made strong magnets' net moments 14% too large on average, and gave moments to 13 of 22 that have no magnetic order. Its competing phases and elements may have used any of our builds. Put on one zero, their energies agreed within 0.13 meV per atom in nine of ten, but about one magnetic run in fifty ended in another state."}, "notes": ["The moments are spins alone, and a site's is that within a sphere whose radius is about 0.4 of its atom's shortest bond.", "A label such as Cr1 counts that element's sites, in the structure's order.", "r²SCAN puts the magnetic metals Cr, Fe and Co too low in energy beside many of their compounds, so one that has been made can seem unstable, most of all where that element is among its competing phases.", "Plain r²SCAN's moments in the antiferromagnetic metals that we tested were about right where the measured ones are large, but 1 to 2 μB too high where those are about 2 μB or less. Plain r²SCAN also gives moments, small or large, to many metals that have no magnetic order."], "caution": "Some of these results are doubtful; see the notes after them.", "values": {"magnetic_order": "antiferromagnetic", "kind_of_order_is_decided_in_this_method": true, "net_moment_μB_per_formula_unit": 0.0, "site_moments_μB": {"Cr1": [3.43, -3.43], "Cr2": [3.43, -3.43], "Fe": [3.6, -3.6]}, "list_of_orders": [{"order": "the ground state's order (spins opposed in none of the Cr2–Fe pairs at 3.87 Å, all of the Cr1–Cr2 pairs at 3.87 Å and all of the Cr1–Cr1 pairs at 3.89 Å)", "energy_meV_per_magnetic_atom": -99}, {"order": "spins opposed in all of the Cr2–Fe pairs at 3.87 Å, all of the Cr1–Cr2 pairs at 3.87 Å and all of the Cr1–Cr1 pairs at 3.89 Å", "energy_meV_per_magnetic_atom": -47}, {"order": "Cr opposed to Fe (spins opposed in all of the Cr2–Fe pairs at 3.87 Å, none of the Cr1–Cr2 pairs at 3.87 Å and none of the Cr1–Cr1 pairs at 3.89 Å)", "energy_meV_per_magnetic_atom": -9.7}, {"order": "parallel spins", "energy_meV_per_magnetic_atom": 0}]}, "structure": {"cell": {"a": 3.89, "c": 15.512}, "sites": [["Cr", "1a", 0, 0, 0], ["Cr", "2g", 0, 0, 0.2515], ["Fe", "1b", 0, 0, 0.5], ["Pd", "1c", 0.5, 0.5, 0], ["Pd", "1d", 0.5, 0.5, 0.5], ["Pd", "2h", 0.5, 0.5, 0.2518], ["Pd", "4i", 0, 0.5, 0.1256], ["Pd", "4i", 0, 0.5, 0.378]], "relaxed_in": "r²SCAN", "starting_structure": "a calculated one from the Alexandria database"}, "ground_state": {"method": "r²SCAN", "program": "dft", "energy_above_hull_meV_per_atom": 7}, "notes_on_the_results": {"notes": ["By their coarse meshes of k-points, the list's energies can be several meV off.", "Spins are parallel out to 3.85 Å, and opposed in all of the Cr1–Cr1 pairs at 3.89 Å and in all of the Cr2–Cr2 pairs at 3.89 Å.", "This is the lowest state found from 13 collinear starts. The list's distances and energies, per Cr or Fe atom, are from rougher runs with fewer k-points, on the structure relaxed from parallel spins. With the two compared states relaxed and with the full k-points, this state lies 100 meV per Cr or Fe atom below parallel spins. The list leaves out further states, from −9.7 up."]}}